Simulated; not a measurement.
{"material": "amorphous SiO₂/largely crystalline HfO₂ with an oxide layer of 75% V and 25% La", "family": "dipole layers between amorphous silica and largely crystalline hafnia", "design": {"dopant": "La", "codopant": "V", "share": 75}, "added_cations_1e14_per_cm2": {"La": 1.81, "V": 5.44}, "method": "Learned potentials made this structure. NEP89 quenched the two films, and PET-MAD relaxed them, and then, with every mass set to 25 u, melted the middle of the stack at 5000 K, held it at 3200 K for 4.5 ps, cooled it to 1400 K in 9 ps and then to 100 K, and relaxed it. r²SCAN at 500 eV (PAW, Γ point, dipole correction) then relaxed it for up to 12 steps, towards 0.12 eV/Å. Atoms tagged 0 stayed where the potentials put them, and those tagged 2 moved as one body. The undoped stacks' and crystalline oxides' values were calculated beforehand in the DFT code, with the same PAW files. A threshold shift is the vacuum step of a blank, which is the same stack with a layer of HfO₂, less this stack's.", "check_against_measurements": "This method missed its check: for six elements, differences between mean shifts were 0.32 V off, where 0.25 was allowed and predicting no change gives 0.44. That supports a large change's direction, and not its size. The other quantities are unchecked. No measured shift was compared for V.", "limits": "There is no silicon channel, gate metal or fixed charge, and the layer was put at the interface by hand. The potentials have no explicit long-range electrostatics. PET-MAD's energies favour large dipoles more than r²SCAN's do, so it probably exaggerates differences between layers. The slab's free faces can set its gap. The melt's height is fixed by an assumed volume for each oxide, which the added thickness mostly repeats.", "note": "This is one small glass. Its step scatters from glass to glass by 0.6 to 1.2 V, depending on the layer, so only the mean of many is a prediction. A state's shares are as the DFT code divides it among the atoms, and another division would give other shares.", "zero_of_the_shifts": "The blank only adds HfO₂ to HfO₂, which should shift nothing, yet its vacuum step lies 0.26 ± 0.05 V from that of the stack with no layer, for an unknown cause. So the zero of these shifts is unsure by about that much, and those from the blank were mostly more negative than the measured ones.", "threshold_shift_of_all_cells_V": {"mean": -0.343, "standard_error": 0.073, "cells": 127, "mean_from_the_stack_with_no_layer": -0.077}, "r2SCAN": {"vacuum_step_hafnia_less_silica_eV": -3.058, "slab_gap_eV": 1.09, "highest_filled_state_shares": {"O": 0.93, "Si": 0.04, "Hf": 0.0, "La": 0.02, "V": 0.0}, "lowest_empty_state_shares": {"O": 0.27, "Si": 0.0, "Hf": 0.03, "La": 0.01, "V": 0.7}, "threshold_shift_V": 1.432, "largest_force_left_eV_per_angstrom": 0.116, "dopants": {"La": {"effective_coordination_number": 5.02, "oxygen_bond_angstrom": 2.369, "share_of_its_oxygens_on_Si": 0.4, "share_of_its_oxygens_on_Hf": 0.1}, "V": {"effective_coordination_number": 3.69, "oxygen_bond_angstrom": 1.713, "share_of_its_oxygens_on_Si": 0.14, "share_of_its_oxygens_on_Hf": 0.5}}, "Si_O_Si_bridges": 43, "oxygens_on_one_Si": 10, "O_O_bonds": 0}, "structure_from_the_learned_potentials": {"cell_angstrom": [10.5, 10.5, 30.0], "elements": "O Si O O O O O O O O O O O Si Si Si O O Si Si O O O O Si Si O Si Si O Si O Si O O O O Si O Si Si O O O Si O O O O O Si O O O O O O O Si O Si O Si O O Si Si Si Si O O O O Hf O O O Hf O O O Hf O O Hf O O Hf Hf O O Hf O O O O Hf O O O O Hf Hf O Hf O Hf Hf O Hf O O O Hf O O Hf O O Hf O O O Hf Hf O Hf O O O O Hf Hf O O Hf O O O O O Hf O O La V O V O O O V O O O V O O O O O O O O V V O La O O", "tags": "10011000111011110011001000001110011011000111110101101001111000011100110012112122211122112221111112212122222121121222112122112111221221122111222111111111111111111111111111", "positions_angstrom": [[7.345, 9.537, 12.041], [8.002, 7.991, 6.149], [7.133, 3.147, 7.52], [7.985, 6.446, 9.42], [1.149, 6.053, 10.571], [8.863, 3.274, 5.612], [6.727, 7.056, 5.762], [1.797, 2.548, 8.599], [8.973, 7.91, 13.091], [5.93, 5.856, 10.742], [3.052, 2.998, 12.609], [3.029, 1.208, 6.685], [10.106, 10.014, 12.166], [6.414, 0.004, 12.947], [1.561, 3.009, 13.247], [4.873, 4.772, 15.032], [7.755, 9.486, 5.487], [6.931, 1.698, 5.263], [4.09, 4.097, 12.025], [3.713, 9.568, 12.152], [6.109, 5.636, 7.895], [7.339, 0.576, 7.623], [0.087, 3.62, 10.301], [2.779, 5.827, 8.5], [5.842, 5.8, 6.308], [6.678, 1.872, 8.39], [9.803, 2.257, 8.068], [6.895, 0.259, 6.064], [4.383, 8.706, 9.468], [3.405, 8.124, 12.901], [0.231, 4.914, 11.304], [10.271, 7.116, 8.28], [10.006, 3.238, 6.749], [2.295, 10.297, 11.852], [5.168, 3.25, 11.202], [5.298, 10.439, 6.067], [3.415, 5.197, 11.077], [6.671, 2.66, 11.363], [10.113, 4.796, 7.195], [2.876, 5.554, 6.901], [8.895, 7.682, 8.938], [7.088, 2.006, 9.924], [7.699, 3.689, 11.948], [4.602, 9.598, 10.805], [8.901, 8.972, 11.866], [0.765, 1.725, 12.71], [8.03, 8.326, 7.733], [1.5, 9.193, 14.453], [1.516, 6.285, 6.316], [4.833, 10.184, 13.191], [0.813, 0.481, 11.708], [4.183, 9.732, 8.232], [6.565, 1.483, 12.457], [0.881, 2.665, 6.1], [4.234, 6.1, 6.177], [9.083, 8.584, 10.282], [6.414, 4.184, 15.201], [3.159, 7.753, 9.989], [2.657, 6.2, 10.057], [3.01, 3.944, 6.707], [10.464, 6.344, 6.856], [6.355, 4.455, 5.492], [4.367, 0.51, 7.27], [0.872, 4.365, 12.719], [0.474, 0.985, 10.196], [6.361, 6.387, 9.318], [2.219, 2.569, 7.019], [7.271, 3.165, 5.907], [0.364, 2.362, 9.339], [5.68, 7.857, 9.086], [9.401, 7.14, 5.85], [5.075, 1.674, 8.173], [9.232, 10.205, 16.105], [9.18, 10.082, 24.309], [7.016, 5.922, 17.399], [3.134, 8.962, 18.77], [5.679, 8.619, 22.916], [8.97, 3.916, 20.686], [2.18, 0.842, 22.729], [2.18, 3.367, 22.918], [7.43, 0.876, 24.685], [5.612, 3.866, 20.784], [7.231, 5.03, 20.462], [5.582, 0.104, 19.084], [7.429, 7.5, 23.206], [3.928, 6.127, 24.677], [2.379, 2.907, 19.012], [5.594, 9.061, 20.502], [2.18, 10.084, 24.311], [3.931, 8.934, 24.737], [9.178, 0.836, 22.726], [5.685, 7.677, 16.785], [9.4, 5.381, 19.223], [0.479, 8.392, 21.081], [5.873, 7.764, 18.825], [7.436, 2.551, 21.131], [7.328, 1.233, 19.388], [3.93, 0.876, 24.681], [2.18, 8.617, 22.918], [7.036, 10.484, 14.489], [5.68, 6.093, 22.724], [2.416, 4.142, 20.674], [3.93, 2.252, 23.21], [9.18, 3.362, 22.921], [5.68, 4.836, 24.306], [7.427, 3.686, 24.736], [3.928, 7.503, 23.207], [0.396, 1.696, 19.298], [7.429, 8.934, 24.732], [2.283, 2.936, 16.677], [4.021, 10.343, 20.956], [0.431, 3.683, 24.736], [1.835, 0.452, 19.881], [5.681, 10.085, 24.309], [9.181, 8.613, 22.918], [0.427, 6.124, 24.686], [9.097, 9.126, 20.645], [3.866, 2.571, 21.129], [9.183, 6.086, 22.725], [2.373, 9.12, 20.733], [2.174, 6.091, 22.727], [3.93, 3.686, 24.735], [5.641, 2.59, 19.246], [7.618, 6.661, 19.264], [0.429, 7.497, 23.211], [4.958, 6.323, 15.522], [3.907, 1.254, 19.481], [0.393, 1.792, 17.242], [0.43, 8.933, 24.737], [7.429, 6.127, 24.677], [9.426, 5.693, 11.666], [2.179, 4.835, 24.309], [7.428, 2.249, 23.211], [4.12, 5.045, 20.426], [8.997, 2.679, 19.197], [0.43, 2.248, 23.21], [5.68, 3.368, 22.915], [0.368, 7.009, 17.453], [7.381, 7.733, 21.068], [1.539, 5.674, 19.68], [5.682, 0.842, 22.728], [9.18, 4.834, 24.309], [0.428, 0.874, 24.681], [9.513, 0.287, 19.598], [9.995, 7.907, 15.189], [7.747, 4.772, 16.178], [5.739, 9.755, 16.718], [2.656, 8.042, 14.514], [8.866, 8.125, 19.0], [3.211, 0.982, 17.38], [3.926, 7.86, 21.116], [2.822, 9.689, 17.256], [4.698, 4.802, 13.405], [8.739, 5.7, 15.218], [0.427, 3.054, 20.958], [9.315, 1.499, 16.394], [1.647, 2.842, 14.861], [1.748, 6.708, 14.773], [3.887, 3.911, 15.989], [7.321, 10.226, 20.763], [8.551, 3.466, 16.793], [1.036, 4.432, 17.267], [7.621, 1.008, 17.271], [7.52, 8.244, 16.069], [7.287, 10.035, 16.104], [0.47, 5.646, 18.325], [9.356, 1.966, 14.907], [7.454, 5.803, 12.47], [3.633, 8.529, 16.084], [1.262, 9.582, 17.024]]}, "structure_after_r2SCAN": {"cell_angstrom": [10.5, 10.5, 30.0], "elements": "O Si O O O O O O O O O O O Si Si Si O O Si Si O O O O Si Si O Si Si O Si O Si O O O O Si O Si Si O O O Si O O O O O Si O O O O O O O Si O Si O Si O O Si Si Si Si O O O O Hf O O O Hf O O O Hf O O Hf O O Hf Hf O O Hf O O O O Hf O O O O Hf Hf O Hf O Hf Hf O Hf O O O Hf O O Hf O O Hf O O O Hf Hf O Hf O O O O Hf Hf O O Hf O O O O O Hf O O La V O V O O O V O O O V O O O O O O O O V V O La O O", "tags": "10011000111011110011001000001110011011000111110101101001111000011100110012112122211122112221111112212122222121121222112122112111221221122111222111111111111111111111111111", "positions_angstrom": [[7.384, 9.874, 11.862], [8.002, 7.991, 6.149], [7.133, 3.147, 7.52], [7.972, 6.478, 9.486], [1.092, 6.144, 10.519], [8.863, 3.274, 5.612], [6.727, 7.056, 5.762], [1.797, 2.548, 8.599], [8.76, 8.051, 12.972], [5.873, 5.942, 10.733], [3.124, 2.986, 12.369], [3.029, 1.208, 6.685], [10.163, 10.006, 12.172], [6.355, 0.172, 12.82], [1.671, 3.037, 13.078], [4.937, 4.957, 14.83], [7.755, 9.486, 5.487], [6.931, 1.698, 5.263], [4.108, 4.165, 11.835], [3.736, 9.579, 12.084], [6.109, 5.636, 7.895], [7.339, 0.576, 7.623], [0.079, 3.669, 10.266], [2.779, 5.827, 8.5], [5.842, 5.8, 6.308], [6.678, 1.872, 8.39], [9.803, 2.257, 8.068], [6.895, 0.259, 6.064], [4.396, 8.717, 9.438], [3.402, 8.117, 12.783], [0.243, 4.964, 11.264], [10.271, 7.116, 8.28], [10.006, 3.238, 6.749], [2.335, 10.323, 11.77], [5.178, 3.425, 10.905], [5.298, 10.439, 6.067], [3.353, 5.309, 11.04], [6.611, 2.748, 11.249], [10.113, 4.796, 7.195], [2.876, 5.554, 6.901], [8.895, 7.682, 8.938], [7.117, 1.97, 9.918], [7.678, 3.703, 11.885], [4.668, 9.596, 10.778], [8.851, 9.124, 11.76], [0.829, 1.739, 12.665], [8.03, 8.326, 7.733], [1.605, 9.326, 14.343], [1.516, 6.285, 6.316], [4.85, 10.136, 13.174], [0.846, 0.497, 11.661], [4.183, 9.732, 8.232], [6.198, 1.667, 12.381], [0.881, 2.665, 6.1], [4.234, 6.1, 6.177], [9.091, 8.664, 10.224], [6.498, 4.405, 14.969], [3.121, 7.829, 9.943], [2.601, 6.287, 10.012], [3.01, 3.944, 6.707], [10.464, 6.344, 6.856], [6.355, 4.455, 5.492], [4.367, 0.51, 7.27], [0.976, 4.402, 12.623], [0.445, 1.01, 10.181], [6.346, 6.41, 9.298], [2.219, 2.569, 7.019], [7.271, 3.165, 5.907], [0.357, 2.39, 9.322], [5.681, 7.872, 9.038], [9.401, 7.14, 5.85], [5.075, 1.674, 8.173], [9.273, 10.438, 15.872], [9.256, 10.325, 24.025], [7.072, 6.086, 17.161], [3.296, 9.253, 18.55], [5.756, 8.862, 22.632], [9.048, 4.128, 20.387], [2.256, 1.085, 22.445], [2.256, 3.61, 22.634], [7.506, 1.119, 24.401], [5.684, 4.075, 20.485], [7.307, 5.243, 20.198], [5.651, 0.318, 18.838], [7.505, 7.743, 22.922], [4.004, 6.369, 24.393], [2.448, 3.128, 18.764], [5.66, 9.276, 20.222], [2.256, 10.327, 24.027], [4.007, 9.177, 24.453], [9.254, 1.079, 22.442], [5.735, 7.888, 16.526], [9.464, 5.588, 18.937], [0.556, 8.604, 20.817], [5.957, 7.974, 18.557], [7.505, 2.773, 20.855], [7.396, 1.444, 19.13], [4.006, 1.119, 24.397], [2.256, 8.86, 22.634], [7.111, 10.744, 14.303], [5.756, 6.336, 22.44], [2.492, 4.388, 20.383], [4.006, 2.494, 22.926], [9.256, 3.605, 22.637], [5.756, 5.078, 24.022], [7.503, 3.929, 24.452], [4.004, 7.746, 22.924], [0.473, 1.903, 19.034], [7.505, 9.177, 24.449], [2.4, 3.14, 16.485], [4.097, 10.568, 20.73], [0.507, 3.926, 24.452], [1.912, 0.673, 19.636], [5.757, 10.328, 24.025], [9.257, 8.856, 22.634], [0.503, 6.367, 24.402], [9.177, 9.328, 20.351], [3.945, 2.803, 20.859], [9.259, 6.329, 22.441], [2.447, 9.352, 20.467], [2.25, 6.334, 22.443], [4.006, 3.928, 24.452], [5.716, 2.8, 18.966], [7.682, 6.871, 18.996], [0.505, 7.74, 22.927], [5.038, 6.541, 15.211], [3.972, 1.451, 19.226], [0.469, 1.998, 16.998], [0.506, 9.176, 24.453], [7.505, 6.37, 24.393], [9.47, 5.731, 11.752], [2.255, 5.078, 24.025], [7.505, 2.492, 22.927], [4.203, 5.251, 20.09], [9.074, 2.882, 18.926], [0.506, 2.491, 22.926], [5.756, 3.611, 22.631], [0.431, 7.234, 17.165], [7.459, 7.948, 20.794], [1.606, 5.904, 19.4], [5.758, 1.085, 22.445], [9.256, 5.077, 24.026], [0.504, 1.117, 24.397], [9.605, 0.492, 19.341], [10.005, 8.146, 14.909], [7.825, 4.944, 15.967], [5.761, 9.944, 16.462], [2.685, 8.094, 14.396], [8.949, 8.319, 18.723], [3.308, 1.219, 17.145], [4.001, 8.082, 20.84], [2.924, 9.914, 17.015], [4.703, 4.83, 13.238], [8.82, 5.878, 15.04], [0.503, 3.276, 20.692], [9.387, 1.745, 16.137], [1.833, 2.929, 14.688], [1.697, 6.817, 14.625], [3.989, 4.173, 15.878], [7.405, 10.432, 20.486], [8.616, 3.602, 16.559], [1.078, 4.631, 17.026], [7.661, 1.21, 17.048], [7.586, 8.46, 15.884], [7.347, 10.258, 15.904], [0.531, 5.875, 18.04], [9.488, 2.199, 14.65], [7.439, 5.837, 12.393], [3.671, 8.621, 15.945], [1.354, 9.82, 16.906]]}, "run_times": ["melt and quench of 2 cells with the learned potential PET-MAD, 64 runs (170 atoms): 3,049 to 9,246 s each on 4 vCPUs (AMD EPYC).", "r²SCAN relaxation, 128 runs (170 atoms): 120 to 1,245 s each on 16 vCPUs (AMD EPYC, Intel Xeon).", "HSE06 single point, 4 runs (170 atoms): 857 to 1,393 s each on 16 vCPUs (AMD EPYC, Intel Xeon)."]}